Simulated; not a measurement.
{"series": "AlN with n Gd on cation sites, in a cell of 48 formula units, as a film at -3% strain", "what_changes": "the number n", "about": "These values are gathered from the members' own records, and the series may have further members that aren't given here. A pair of members is compared in the methods that have both. The methods disagree on it if two put it in opposite orders, each by more than any stated margin, and it's otherwise too close to tell if one is within that margin. Signs are counted likewise. A percentage is null where the mean size is within the margin. Agreement between methods doesn't show that they're right.", "quantities": [{"quantity": "the wurtzite phase's gap, in eV", "methods_and_checks": ["DFT, from structures that the learned potential PET-MAD proposed. Each semilocal functional has its own relaxations, and any other method is a single point on those of r²SCAN+rVV10. A film is a bulk cell, strained from its own composition's stress-free wurtzite phase. The gap counts a defect's level. The nearest checks against measurements follow. The HSE06 gap, against AlScN, AlBN, AlYN and ZnMgO films: 12% off on 13 values (mark 10%); the changes are 39% off; 7 of 8 go the right way. This missed our marks."], "members": [{"member": "n = 0 (Al48N48)", "r²SCAN+rVV10": 5.31, "r²SCAN": 5.32, "PBEsol": 4.49, "LDA": 4.72, "HSE06": 6.08, "G₀W₀@r²SCAN": 6.89}, {"member": "n = 4 (Al44Gd4N48)", "r²SCAN+rVV10": 4.25, "r²SCAN": 4.27, "PBEsol": 3.56, "LDA": 3.77, "HSE06": 5.01}, {"member": "n = 8 (Al40Gd8N48)", "r²SCAN+rVV10": 3.79, "r²SCAN": 3.81, "PBEsol": 3.15, "LDA": 3.33, "HSE06": 4.52}, {"member": "n = 16 (Al32Gd16N48)", "r²SCAN+rVV10": 3.08, "r²SCAN": 3.11, "PBEsol": 2.6, "LDA": 2.67, "HSE06": 3.78}], "agreement": {"margin": 0.03, "all methods": {"on_each_member's_sign": {"agree": 4, "disagree": 0}, "on_each_pair's_order": {"agree": 6, "disagree": 0}}, "r²SCAN against r²SCAN+rVV10": {"on_each_member's_sign": {"agree": 4, "disagree": 0}, "on_each_pair's_order": {"agree": 6, "disagree": 0}, "mean_difference": 0.02, "mean_absolute_difference_as_percent_of_the_mean_size": 0.5, "mean_absolute_difference_in_changes_between_members_as_percent_of_their_mean_size": 0.8}, "PBEsol against r²SCAN+rVV10": {"on_each_member's_sign": {"agree": 4, "disagree": 0}, "on_each_pair's_order": {"agree": 6, "disagree": 0}, "mean_difference": -0.657, "mean_absolute_difference_as_percent_of_the_mean_size": 16.0, "mean_absolute_difference_in_changes_between_members_as_percent_of_their_mean_size": 15.0}, "LDA against r²SCAN+rVV10": {"on_each_member's_sign": {"agree": 4, "disagree": 0}, "on_each_pair's_order": {"agree": 6, "disagree": 0}, "mean_difference": -0.485, "mean_absolute_difference_as_percent_of_the_mean_size": 11.8, "mean_absolute_difference_in_changes_between_members_as_percent_of_their_mean_size": 7.8}, "HSE06 against r²SCAN+rVV10": {"on_each_member's_sign": {"agree": 4, "disagree": 0}, "on_each_pair's_order": {"agree": 6, "disagree": 0}, "mean_difference": 0.74, "mean_absolute_difference_as_percent_of_the_mean_size": 18.0, "mean_absolute_difference_in_changes_between_members_as_percent_of_their_mean_size": 3.4}}}, {"quantity": "the barrier to uniform reversal by the layered hexagonal structure, in meV per formula unit", "methods_and_checks": ["DFT, from structures that the learned potential PET-MAD proposed. Each semilocal functional has its own relaxations, and any other method is a single point on those of r²SCAN+rVV10. A film is a bulk cell, strained from its own composition's stress-free wurtzite phase. A barrier is its top over the starting state, so it leaves out the larger climb from any lower structure on the way. Barriers have no measured values. The nearest checks against measurements follow, for r²SCAN+rVV10. The steepest slope of a uniform reversal's energy against its polarisation, in stress-free cells, against alloy films' coercive fields: 4.0 times as large on 9 values (mark 50%). This missed our marks. In clamped AlScN it's 6 times. Films switch by nuclei and moving walls. That slope's relative changes, against those of coercive fields: the changes are 39% off; 12 of 14 go the right way. This met our marks."], "members": [{"member": "n = 0 (Al48N48)", "r²SCAN+rVV10": 707.7, "r²SCAN": 707.1, "PBEsol": 664.0, "LDA": 685.1, "HSE06": 700.5, "RPA@r²SCAN": 699.9}, {"member": "n = 4 (Al44Gd4N48)", "r²SCAN+rVV10": 644.8, "r²SCAN": 631.4, "PBEsol": 616.9, "LDA": 639.0, "HSE06": 634.1}, {"member": "n = 8 (Al40Gd8N48)", "r²SCAN+rVV10": 576.0, "r²SCAN": 564.4, "PBEsol": 549.0, "LDA": 568.7, "HSE06": 566.5}, {"member": "n = 16 (Al32Gd16N48)", "r²SCAN+rVV10": 471.7, "r²SCAN": 454.9, "PBEsol": 457.4, "LDA": 477.4, "HSE06": 452.9}], "agreement": {"margin": 2.0, "all methods": {"on_each_member's_sign": {"agree": 4, "disagree": 0}, "on_each_pair's_order": {"agree": 6, "disagree": 0}}, "r²SCAN against r²SCAN+rVV10": {"on_each_member's_sign": {"agree": 4, "disagree": 0}, "on_each_pair's_order": {"agree": 6, "disagree": 0}, "mean_difference": -10.6, "mean_absolute_difference_as_percent_of_the_mean_size": 1.8, "mean_absolute_difference_in_changes_between_members_as_percent_of_their_mean_size": 6.5}, "PBEsol against r²SCAN+rVV10": {"on_each_member's_sign": {"agree": 4, "disagree": 0}, "on_each_pair's_order": {"agree": 6, "disagree": 0}, "mean_difference": -28.2, "mean_absolute_difference_as_percent_of_the_mean_size": 4.7, "mean_absolute_difference_in_changes_between_members_as_percent_of_their_mean_size": 11.5}, "LDA against r²SCAN+rVV10": {"on_each_member's_sign": {"agree": 4, "disagree": 0}, "on_each_pair's_order": {"agree": 6, "disagree": 0}, "mean_difference": -7.5, "mean_absolute_difference_as_percent_of_the_mean_size": 1.7, "mean_absolute_difference_in_changes_between_members_as_percent_of_their_mean_size": 11.1}, "HSE06 against r²SCAN+rVV10": {"on_each_member's_sign": {"agree": 4, "disagree": 0}, "on_each_pair's_order": {"agree": 6, "disagree": 0}, "mean_difference": -11.5, "mean_absolute_difference_as_percent_of_the_mean_size": 1.9, "mean_absolute_difference_in_changes_between_members_as_percent_of_their_mean_size": 4.6}}}, {"quantity": "the barrier on the lowest free path found, in meV per formula unit", "methods_and_checks": ["DFT, from structures that the learned potential PET-MAD proposed. Each semilocal functional has its own relaxations, and any other method is a single point on those of r²SCAN+rVV10. A film is a bulk cell, strained from its own composition's stress-free wurtzite phase. A barrier is its top over the starting state, so it leaves out the larger climb from any lower structure on the way. On a free path the rows of atoms needn't reverse in step, so its barrier depends on the cell's size. The main method is r²SCAN+rVV10. The other methods have only the saddle that is highest in the main one. Barriers have no measured values. The nearest checks against measurements follow, for r²SCAN+rVV10. The steepest slope of a uniform reversal's energy against its polarisation, in stress-free cells, against alloy films' coercive fields: 4.0 times as large on 9 values (mark 50%). This missed our marks. In clamped AlScN it's 6 times. Films switch by nuclei and moving walls. That slope's relative changes, against those of coercive fields: the changes are 39% off; 12 of 14 go the right way. This met our marks."], "members": [{"member": "n = 0 (Al48N48)", "r²SCAN+rVV10": 110.5, "r²SCAN": 105.8, "PBEsol": 108.6, "LDA": 113.0, "HSE06": 106.9}, {"member": "n = 4 (Al44Gd4N48)", "r²SCAN+rVV10": 73.9, "r²SCAN": 69.4, "PBEsol": 74.4, "LDA": 77.7, "HSE06": 69.5}, {"member": "n = 8 (Al40Gd8N48)", "r²SCAN+rVV10": 64.1, "r²SCAN": 59.4, "PBEsol": 64.2, "LDA": 67.8, "HSE06": 58.7}, {"member": "n = 16 (Al32Gd16N48)", "note": "Its own record lists a doubt. In PET-MAD the free path passes through a structure 21 meV per formula unit below both polar states. The barrier that is given counts from the start, and the climb out of that structure is larger. On the free path HSE06 has only a point at the r²SCAN+rVV10 top, and is much lower there. Its own top may lie elsewhere on that path and be higher.", "r²SCAN+rVV10": 17.6, "r²SCAN": 12.6, "PBEsol": 19.8, "LDA": 22.3, "HSE06": 8.5}], "agreement": {"margin": 2.0, "all methods": {"on_each_member's_sign": {"agree": 4, "disagree": 0}, "on_each_pair's_order": {"agree": 6, "disagree": 0}}, "r²SCAN against r²SCAN+rVV10": {"on_each_member's_sign": {"agree": 4, "disagree": 0}, "on_each_pair's_order": {"agree": 6, "disagree": 0}, "mean_difference": -4.72, "mean_absolute_difference_as_percent_of_the_mean_size": 7.1, "mean_absolute_difference_in_changes_between_members_as_percent_of_their_mean_size": 0.5}, "PBEsol against r²SCAN+rVV10": {"on_each_member's_sign": {"agree": 4, "disagree": 0}, "on_each_pair's_order": {"agree": 6, "disagree": 0}, "mean_difference": 0.225, "mean_absolute_difference_as_percent_of_the_mean_size": 1.8, "mean_absolute_difference_in_changes_between_members_as_percent_of_their_mean_size": 4.4}, "LDA against r²SCAN+rVV10": {"on_each_member's_sign": {"agree": 4, "disagree": 0}, "on_each_pair's_order": {"agree": 6, "disagree": 0}, "mean_difference": 3.67, "mean_absolute_difference_as_percent_of_the_mean_size": 5.5, "mean_absolute_difference_in_changes_between_members_as_percent_of_their_mean_size": 2.3}, "HSE06 against r²SCAN+rVV10": {"on_each_member's_sign": {"agree": 4, "disagree": 0}, "on_each_pair's_order": {"agree": 6, "disagree": 0}, "mean_difference": -5.62, "mean_absolute_difference_as_percent_of_the_mean_size": 8.5, "mean_absolute_difference_in_changes_between_members_as_percent_of_their_mean_size": 6.1}}}, {"quantity": "the polarisation that reverses by the layered hexagonal structure, in μC/cm²", "methods_and_checks": ["DFT, from structures that the learned potential PET-MAD proposed. Each semilocal functional has its own relaxations, and any other method is a single point on those of r²SCAN+rVV10. A film is a bulk cell, strained from its own composition's stress-free wurtzite phase. The nearest checks against measurements follow, for r²SCAN+rVV10. The polarisation, against the remanent one of AlScN, AlBN, AlYN, AlGdN, GaScN and ZnMgO films: 7% off on 15 values (mark 10%); the changes are 37% off; 6 of 6 go the right way. This met our marks."], "members": [{"member": "n = 0 (Al48N48)", "r²SCAN+rVV10": 149.8, "r²SCAN": 149.4, "PBEsol": 149.0, "LDA": 151.7}, {"member": "n = 4 (Al44Gd4N48)", "r²SCAN+rVV10": 142.4, "r²SCAN": 142.0, "PBEsol": 141.8, "LDA": 144.2}, {"member": "n = 8 (Al40Gd8N48)", "r²SCAN+rVV10": 136.6, "r²SCAN": 136.0, "PBEsol": 135.9, "LDA": 138.3}, {"member": "n = 16 (Al32Gd16N48)", "r²SCAN+rVV10": 124.4, "r²SCAN": 123.7, "PBEsol": 123.5, "LDA": 125.7}], "agreement": {"margin": 0.3, "all methods": {"on_each_member's_sign": {"agree": 4, "disagree": 0}, "on_each_pair's_order": {"agree": 6, "disagree": 0}}, "r²SCAN against r²SCAN+rVV10": {"on_each_member's_sign": {"agree": 4, "disagree": 0}, "on_each_pair's_order": {"agree": 6, "disagree": 0}, "mean_difference": -0.525, "mean_absolute_difference_as_percent_of_the_mean_size": 0.4, "mean_absolute_difference_in_changes_between_members_as_percent_of_their_mean_size": 1.3}, "PBEsol against r²SCAN+rVV10": {"on_each_member's_sign": {"agree": 4, "disagree": 0}, "on_each_pair's_order": {"agree": 6, "disagree": 0}, "mean_difference": -0.75, "mean_absolute_difference_as_percent_of_the_mean_size": 0.5, "mean_absolute_difference_in_changes_between_members_as_percent_of_their_mean_size": 1.2}, "LDA against r²SCAN+rVV10": {"on_each_member's_sign": {"agree": 4, "disagree": 0}, "on_each_pair's_order": {"agree": 6, "disagree": 0}, "mean_difference": 1.67, "mean_absolute_difference_as_percent_of_the_mean_size": 1.2, "mean_absolute_difference_in_changes_between_members_as_percent_of_their_mean_size": 2.3}}}]}